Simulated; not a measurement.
{"formula": "SiO2", "space_group": "C222_1", "property": "Seebeck coefficient against doping and temperature", "of": {"carriers": "holes"}, "method": {"name": "Boltzmann equation at a constant relaxation time, on r²SCAN's bands with spin–orbit coupling", "program": "The DFT code and BoltzTraP2 26.3.1", "known_error": "In our only tests with gaps over 1 eV in r²SCAN, on three oxides and TiCoSb, whose gaps reach 2.2 eV, it fell short of all 14 measured coefficients, typically by a third. Our checks add no k-points between the lines that a note describes, so a value can occasionally be off by several times what they show, above all where many bands cross near an edge, as in a supercell."}, "notes": ["Each mass is that of one parabolic band with as many holes and the same conductivity or Seebeck coefficient.", "While one sign of carrier conducts, the coefficient depends on how the relaxation time changes with energy, and not on its length. The second set of values has scattering in proportion to the density of states, which in doped crystals missed measurements by more, nearly always falling short, and sometimes had the wrong sign.", "Doping only moves the Fermi level in the static crystal's bands, which is crude at 10²¹ per cm³. Phonon drag and polarons are left out, and whether the crystal can be so doped or so heated isn't calculated.", "The remaining notes are on the crystal's structure and ground state.", "The gap in r²SCAN is typically 20 to 30% too narrow, by our tests."], "caution": "Some of these results are doubtful; see the notes after them.", "values": {"net_doping_per_cm3": [1e+18, 1e+19, 1e+20, 1e+21], "seebeck_coefficient_microvolt_per_K": {"300 K": [700, 501, 303, 114], "600 K": [775, 576, 379, 188], "900 K": [820, 622, 424, 229]}, "seebeck_coefficient_with_scattering_by_density_of_states_microvolt_per_K": {"300 K": [684, 486, 287, 86], "600 K": [738, 540, 341, 144], "900 K": [779, 581, 383, 187]}, "seebeck_coefficient_by_axis_microvolt_per_K": {"a": {"300 K": [689, 490, 292, 91], "600 K": [744, 545, 347, 150], "900 K": [794, 596, 398, 205]}, "b": {"300 K": [962, 764, 565, 361], "600 K": [1002, 803, 603, 385], "900 K": [987, 789, 589, 381]}, "c": {"300 K": [704, 505, 308, 122], "600 K": [782, 583, 386, 194], "900 K": [820, 621, 423, 227]}}, "conductivity_over_relaxation_time_1e18_per_ohm_m_s": {"300 K": [0.01, 0.1, 1.0, 9.2], "600 K": [0.0083, 0.083, 0.83, 7.7], "900 K": [0.0069, 0.069, 0.69, 6.5]}, "conductivity_over_relaxation_time_by_axis_1e18_per_ohm_m_s": {"a": {"300 K": [0.0095, 0.095, 0.94, 8.1], "600 K": [0.0066, 0.066, 0.65, 5.5], "900 K": [0.0047, 0.047, 0.47, 4.2]}, "b": {"300 K": [5.2e-05, 0.00052, 0.0056, 0.11], "600 K": [0.00036, 0.0036, 0.037, 0.49], "900 K": [0.00076, 0.0076, 0.077, 0.87]}, "c": {"300 K": [0.021, 0.21, 2.1, 20], "600 K": [0.018, 0.18, 1.8, 17], "900 K": [0.015, 0.15, 1.5, 14]}}, "fermi_level_below_the_valence_band_top_eV": {"300 K": [-0.16, -0.1, -0.04, 0.05], "600 K": [-0.36, -0.24, -0.12, 0.01], "900 K": [-0.59, -0.41, -0.23, -0.04]}, "conductivity_mass_in_electron_masses": {"300 K": [2.8, 2.8, 2.8, 3.0], "600 K": [3.4, 3.4, 3.4, 3.7], "900 K": [4.1, 4.1, 4.1, 4.3]}, "seebeck_mass_in_electron_masses": {"300 K": [4.9, 4.9, 4.8, 4.2], "600 K": [4.4, 4.4, 4.4, 4.3], "900 K": [4.2, 4.2, 4.2, 4.1]}, "highest_power_factor_over_relaxation_time_1e10_W_per_m_K2_s": {"300 K": 14, "600 K": 27, "900 K": 34}, "doping_at_that_power_factor_per_cm3": {"300 K": 5e+20, "600 K": 1e+21, "900 K": 1e+21}, "seebeck_coefficient_at_that_power_factor_microvolt_per_K": {"300 K": 170, "600 K": 188, "900 K": 229}, "gap_of_these_bands_eV": 6.33}, "structure": {"cell": {"a": 4.932, "b": 8.827, "c": 8.202}, "sites": [["Si", "8c", 0.0914, 0.1639, 0.0628], ["O", "4a", 0.1912, 0, 0], ["O", "4b", 0, 0.1544, 0.25], ["O", "8c", 0.1593, 0.2187, 0.549]], "relaxed_in": "r²SCAN", "starting_structure": "a calculated one from the Materials Project"}, "ground_state": {"method": "r²SCAN", "program": "dft", "energy_above_hull_meV_per_atom": 9, "magnetic_order": "none"}, "notes_on_the_results": {"notes": ["The bands have a gap of 6.33 eV, against a gap of 6.33 eV without spin–orbit coupling.", "Within 0.3 eV of their top, the valence bands have maxima at Γ (one valley) and at Γ (one valley, 0.14 eV lower).", "The sums count the calculated bands' states within 1.2 eV of the band edges, with BoltzTraP2's limit on the Fermi function's argument (fd._FD_XMAX) set to 60. For the second set, our script finds the mean squared velocity at each energy in bins of 0.005 meV, on up to eight randomly shifted k-meshes.", "BoltzTraP2 interpolated the bands from 626 k-points that symmetry leaves distinct, and misses further points near the edges by about 1 meV. The crystal's lattice planes lie up to 8.2 Å apart, so each k-point near a band edge was put on a line of 16 across the zone, at right angles to those planes. As a check, the sums were repeated with lines of half as many, and with a Fourier series that is smoother from one line to the next, each time with other random shifts. That changes the given tables of Seebeck coefficients and conductivities by 3% or less, with a coefficient's size taken as at least 86 μV/K and at most 500.", "The values without an axis are for grains of all orientations side by side. It can conduct under 5% as well along b as it does at best, so the coefficient there is of little use.", "The highest power factor is sought among the dopings of 10¹⁷ to 10²¹ per cm³ that give the coefficient the carriers' own sign, and leave the Fermi level within 0.5 eV of the gap. At 600 and 900 K it is still rising at one of those limits.", "The remaining notes are on the crystal's structure and ground state.", "The crystal's relaxation moved far from the starting structure.", "The crystal lies 9 meV per atom above another structure of this formula, a measured one (COD 9005017) in space group P3_221."]}, "run_times": {"this_property": ["r²SCAN+SOC single point with band energies, 3 runs (12 atoms, 48 k-points): from 11 s (bands at 21 k-points) to 30 s (bands at 149 k-points) on 16 vCPUs (AMD EPYC), summing to 55 s.", "r²SCAN+SOC single point with band energies, 2 runs (12 atoms, 48 k-points, bands at 219 k-points): 81 to 99 s each on 16 vCPUs (Intel Xeon).", "BoltzTraP2, band interpolation and Boltzmann transport, 3 runs (12 atoms, 16 bands): from 45 s (626 irreducible k-points) to 51 s (353 irreducible k-points) on 4 vCPUs (AMD EPYC), summing to 2.4 min.", "BoltzTraP2, band interpolation and search for valleys (12 atoms, 16 bands, 194 irreducible k-points): 5 s on 4 vCPUs (AMD EPYC).", "Together these used 73 vCPU-minutes."]}}